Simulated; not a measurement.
{"formula": "Ba3SrCa12", "space_group": "P4/mmm", "property": "electric field gradients and quadrupole couplings", "method": {"name": "r²SCAN", "program": "dft", "known_error": "In our tests on 74 crystals, none a known magnet or with a U, 83 quadrupole couplings lay typically 10% from the measured ones, but small ones can be far off, and in four salts with nearly degenerate d orbitals Fe's Mössbauer splittings were mostly 1.6 to 3 times too large."}, "notes": ["The gradients are those of the magnetic state, whose order, uneven filling of the orbitals or slight distortion can give a site a gradient or an asymmetry that the structure's symmetry forbids. An NQR line leaves out the hyperfine field of that order, which would split it."], "caution": "Some of these results are doubtful; see the notes after them.", "structure": {"cell": {"a": 5.754, "c": 23.216}, "sites": [["Ba", "1a", 0, 0, 0], ["Ba", "2g", 0, 0, 0.2528], ["Sr", "1b", 0, 0, 0.5], ["Ca", "1c", 0.5, 0.5, 0], ["Ca", "1d", 0.5, 0.5, 0.5], ["Ca", "2h", 0.5, 0.5, 0.2527], ["Ca", "4i", 0, 0.5, 0.1263], ["Ca", "4i", 0, 0.5, 0.3788]], "relaxed_in": "r²SCAN", "starting_structure": "a calculated one from the Alexandria database"}, "values": {"sites": null}, "ground_state": {"method": "r²SCAN", "program": "dft", "energy_above_hull_meV_per_atom": 38, "magnetic_order": "ferromagnetic", "kind_of_order_is_decided_in_this_method": false}, "notes_on_the_results": {"notes": ["The gradients are for atoms at rest. Vzz is the tensor's principal value of largest size, in 10²¹ V/m², and η its asymmetry. C_Q is the size of eQVzz/h, for ¹³⁷Ba, which has spin 3/2 and Q = +236 mb (Stone, IAEA, INDC(NDS)-0833, 2021). A site's number counts its element's sites in the structure's order. None is given as a value, since a gradient at Ba didn't settle.", "The gradient at Ba1 didn't settle, since its Vzz of about +0.12 changes by 0.05 on a coarser mesh of k-points.", "At Ba2, Vzz = +0.31 along c and η = 0, so ¹³⁷Ba has C_Q = 1.80 MHz and its NQR line at 0.898 MHz. A coarser mesh of k-points changes it by 20%.", "Vzz at other sites: Sr −0.37, Ca1 −0.68, Ca2 +0.15, Ca3 −0.81, Ca4 −0.44, Ca5 −0.38. Vzz at Sr is unsure, since it changes much with the k-points.", "At another element's site that isn't called unsure, a coarser mesh of k-points may change the gradient by up to a quarter, or by 0.04 × 10²¹ V/m² where it is small.", "The remaining notes are on the crystal's structure and ground state.", "The magnetic order is undecided, since the lowest states are too close to rank with confidence. DFT often gives a metal weak moments that the real one lacks, so this one's may not be real."]}, "run_times": {"this_property": ["r²SCAN single point with electric field gradients, 2 runs (16 atoms, spin-polarised): 91 s (144 k-points) and 1.8 min (256 k-points) on 16 vCPUs (AMD EPYC)."]}}